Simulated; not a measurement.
{"formula": "SrSnSe2F", "space_group": "P4/nmm", "property": "orbital make-up of the electronic states", "method": {"name": "r²SCAN, with Löwdin's projections of the states", "program": "our DFT code", "known_error": "In our tests on 61 crystals, our DFT code and VASP agreed within 0.05 eV on a centre and 1 point on a share nine times in ten, but another choice of orbitals often changes a share by 10 to 60% of itself, and typically moves a centre by 0.1 eV, or by 0.3 for an early metal's d and 0.7 for a metal's p."}, "notes": ["Our DFT code projects the states on free atoms' orbitals, made orthogonal by Löwdin's method, and our own script averages over energy, so counts and shares are approximate.", "A shell's centre is the mean energy of the middle 80% of its filled states, over all its element's atoms, and its marks are the means around their 10% and 90% points. Its count includes its share of the bonds, so a formally empty shell has one too.", "What a shell has below the lowest energy that is counted, as in the 2s bands of N, O and F, is left out, so its count can be short.", "Energies are from the Fermi level, and states are counted down to −12 eV, or −17 for Sn 5s. A shell may have gaps between its marks, so its centre is a mean and needn't be a level. Weight in a distant band can pull a mark far out, and the centre too.", "Densities of states are of both spins, and are converged to about 5%, except beside narrow peaks and in dips. Those at the Fermi level are averaged over about 0.1 eV, so beside a steep edge they take in its tail.", "The rest of the states lies in shells that aren't named, such as most elements' outer s, or in no orbital, as between the atoms. Most metals' empty p shells aren't projected on, so their neighbours' counts and shares take in part of that weight.", "The empty d shell of Sr is projected on for the shares, and not for the counts.", "The d shell of Sr is wide enough to take in part of the neighbours' states, so its weight at the Fermi level can be too high.", "These states are calculated without spin–orbit coupling, which would split Se 4p and Sn 5p."], "values": {"filled_shells": {"Sn 5s": {"electrons_per_atom": 1.6, "centre_eV": -6.66, "lower_mark_eV": -11.1, "upper_mark_eV": -1.4}, "Sn 5p": {"electrons_per_atom": 1.5, "centre_eV": -3.1, "lower_mark_eV": -4.7, "upper_mark_eV": -1.1}, "Se 4p": {"electrons_per_atom": 4.7, "centre_eV": -2.16, "lower_mark_eV": -5.0, "upper_mark_eV": -0.8}, "F 2p": {"electrons_per_atom": 5.8, "centre_eV": -5.0, "lower_mark_eV": -5.6, "upper_mark_eV": -4.3}}, "states_at_the_fermi_level_per_eV_per_atom": 0.14, "mean_states_per_eV_per_atom_in_ranges_from_the_fermi_level": {"−1.5 to 0 eV": 0.5, "−0.3 to 0 eV": 0.15, "0 to 0.3 eV": 0.16, "0 to 1.5 eV": 0.13}, "shares_at_the_fermi_level_percent": {"Se 4p": 51, "Sn 5s": 24, "Sn 5p": 19, "Sr 4d": 1, "the rest": 5}, "states_at_the_fermi_level_per_eV_per_atom_of_its_element": {"Sr 4d": 0.011, "Sn 5s": 0.17, "Sn 5p": 0.13, "Se 4p": 0.18, "F 2p": 0.002}}, "structure": {"origin_choice": 2, "cell": {"a": 4.001, "c": 15.12}, "sites": [["Sr", "2c", 0.25, 0.25, 0.0963], ["Sn", "2c", 0.25, 0.25, 0.6427], ["Se", "2c", 0.25, 0.25, 0.3975], ["Se", "2c", 0.25, 0.25, 0.8101], ["F", "2a", 0.75, 0.25, 0]], "relaxed_in": "r²SCAN", "starting_structure": "a calculated one from the Alexandria database"}, "ground_state": {"method": "r²SCAN", "program": "our DFT code", "energy_above_hull_meV_per_atom": 44, "magnetic_order": "none"}, "notes_on_the_results": {"notes": ["Within 1.5 eV of the Fermi level the density of states, per eV and atom and averaged over about 0.1 eV, is highest (0.85) at −1.45 eV. It stays above half of that from −2.43 to −0.58 eV, which reaches beyond those 1.5 eV. Within 1.5 eV of the Fermi level it is lowest (0.019) at the upper end of that range."]}, "run_times": {"this_property": ["Our DFT code, r²SCAN single point with density of states, 2 runs (10 atoms, 243 k-points, 1,280-point k-mesh for the density of states): 17 to 18 s each on 16 vCPUs (AMD EPYC).", "Of these, the runs added for the analysis of the shells (methods run: r²SCAN) used 4.8 vCPU-minutes.", "Of these, the runs added for the analysis of the Fermi level (methods run: r²SCAN) used 4.5 vCPU-minutes.", "A calculation may also rest on runs that weren't added for it."]}}